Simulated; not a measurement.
{"formula": "SrYCuTe2Se", "space_group": "Cmcm", "property": "Seebeck coefficient against doping and temperature", "of": {"carriers": "electrons"}, "method": {"name": "Boltzmann equation at a constant relaxation time, on r²SCAN's bands with spin–orbit coupling and without rVV10", "program": "The DFT code and BoltzTraP2 26.3.1", "known_error": "In our tests on 18 doped crystals with gaps under 1 eV in r²SCAN, it missed 76 measured coefficients by 24 μV/K in the median, and nine in ten by under 100. Our checks add no k-points between the lines that a note describes, so a value can occasionally be off by several times what they show, above all where many bands cross near an edge, as in a supercell."}, "notes": ["Each mass is that of one parabolic band with as many electrons and the same conductivity or Seebeck coefficient. Those are of the electrons alone, and count the undoped crystal's own among them.", "The values without an axis are for grains of all orientations side by side.", "While one sign of carrier conducts, the coefficient depends on how the relaxation time changes with energy, and not on its length. The second set of values has scattering in proportion to the density of states, which in doped crystals missed measurements by more, nearly always falling short, and sometimes had the wrong sign.", "The highest power factor is sought among the dopings of 10¹⁷ to 10²¹ per cm³ that give the coefficient the carriers' own sign, and leave the Fermi level within 0.5 eV of the gap.", "Doping only moves the Fermi level in the static crystal's bands, which is crude at 10²¹ per cm³. Phonon drag and polarons are left out, and whether the crystal can be so doped or so heated isn't calculated.", "The remaining notes are on the crystal's structure and ground state.", "r²SCAN+rVV10 puts Cu's and Ag's filled d levels too high, so such a compound's gap is typically 0.6 to 1.1 eV too narrow, and can close.", "With spin–orbit coupling a gap in r²SCAN+rVV10 is usually too narrow, so it needn't be nearer the real one than the gap without."], "caution": "Some of these results are doubtful; see the notes after them.", "values": {"net_doping_per_cm3": [1e+18, 1e+19, 1e+20, 1e+21], "seebeck_coefficient_microvolt_per_K": {"300 K": [-417, -225, -76, null], "600 K": [-508, -312, -136, null], "900 K": [-392, -365, -182, null]}, "seebeck_coefficient_with_scattering_by_density_of_states_microvolt_per_K": {"300 K": [-372, -183, -47, null], "600 K": [-457, -263, -92, null], "900 K": [-393, -309, -127, null]}, "seebeck_coefficient_by_axis_microvolt_per_K": {"a": {"300 K": [-418, -226, -77, null], "600 K": [-511, -316, -141, null], "900 K": [-417, -372, -192, null]}, "b": {"300 K": [-418, -226, -74, null], "600 K": [-505, -310, -130, null], "900 K": [-339, -353, -168, null]}, "c": {"300 K": [-414, -222, -72, null], "600 K": [-502, -307, -130, null], "900 K": [-394, -357, -174, null]}}, "conductivity_over_relaxation_time_1e18_per_ohm_m_s": {"300 K": [0.055, 0.55, 5.3, null], "600 K": [0.053, 0.53, 5.1, null], "900 K": [0.07, 0.51, 4.9, null]}, "conductivity_over_relaxation_time_by_axis_1e18_per_ohm_m_s": {"a": {"300 K": [0.089, 0.89, 8.6, null], "600 K": [0.087, 0.87, 8.5, null], "900 K": [0.12, 0.85, 8.4, null]}, "b": {"300 K": [0.043, 0.43, 4.1, null], "600 K": [0.041, 0.41, 3.9, null], "900 K": [0.055, 0.38, 3.6, null]}, "c": {"300 K": [0.033, 0.33, 3.0, null], "600 K": [0.031, 0.31, 2.9, null], "900 K": [0.04, 0.29, 2.7, null]}}, "undoped_seebeck_coefficient_microvolt_per_K": {"600 K": -61, "900 K": -69}, "undoped_seebeck_coefficient_with_scattering_by_density_of_states_microvolt_per_K": {"600 K": -138, "900 K": -180}, "undoped_seebeck_coefficient_by_axis_microvolt_per_K": {"a": {"600 K": -108, "900 K": -118}, "b": {"600 K": 26, "900 K": 32}, "c": {"600 K": -58, "900 K": -88}}, "undoped_conductivity_over_relaxation_time_1e18_per_ohm_m_s": {"600 K": 0.0021, "900 K": 0.046}, "undoped_conductivity_over_relaxation_time_by_axis_1e18_per_ohm_m_s": {"a": {"600 K": 0.0033, "900 K": 0.073}, "b": {"600 K": 0.0018, "900 K": 0.04}, "c": {"600 K": 0.0012, "900 K": 0.026}}, "undoped_carriers_of_each_sign_per_cm3": {"600 K": 2.2e+16, "900 K": 5.2e+17}, "fermi_level_above_the_conduction_band_bottom_eV": {"300 K": [-0.06, 0.01, 0.13, null], "600 K": [-0.18, -0.05, 0.12, null], "900 K": [-0.3, -0.13, 0.08, null]}, "conductivity_mass_in_electron_masses": {"300 K": [0.51, 0.51, 0.54, null], "600 K": [0.53, 0.53, 0.55, null], "900 K": [0.56, 0.56, 0.58, null]}, "seebeck_mass_in_electron_masses": {"300 K": [0.55, 0.55, 0.56, null], "600 K": [0.56, 0.56, 0.57, null], "900 K": [0.58, 0.58, 0.59, null]}, "highest_power_factor_over_relaxation_time_1e10_W_per_m_K2_s": {"300 K": 3.4, "600 K": 9.4, "900 K": 17}, "doping_at_that_power_factor_per_cm3": {"300 K": 4e+19, "600 K": 1e+20, "900 K": 2e+20}, "seebeck_coefficient_at_that_power_factor_microvolt_per_K": {"300 K": -133, "600 K": -131, "900 K": -127}, "gap_of_these_bands_eV": 0.75}, "structure": {"cell": {"a": 4.257, "b": 14.279, "c": 10.74}, "sites": [["Sr", "4c", 0, 0.2684, 0.25], ["Y", "4a", 0, 0, 0], ["Cu", "4c", 0, 0.5256, 0.25], ["Te", "8f", 0, 0.3551, 0.5647], ["Se", "4c", 0, 0.9302, 0.25]], "relaxed_in": "r²SCAN+rVV10", "starting_structure": "a calculated one from the Open Quantum Materials Database"}, "ground_state": {"method": "r²SCAN+rVV10", "program": "dft", "energy_above_hull_meV_per_atom": 8, "magnetic_order": "none"}, "notes_on_the_results": {"notes": ["The undoped crystal's own electrons and holes change the coefficient by 10 μV/K or more up to 10¹⁸ per cm³ at 900 K, and the second set's often at heavier doping and lower temperature too. Those values hang on the gap, and on giving electrons and holes the same relaxation time. r²SCAN usually makes a gap too narrow. HSE06 gives these bands a gap of 1.10 eV.", "The bands have a gap of 0.75 eV, against a gap of 0.91 eV without spin–orbit coupling.", "Within 0.3 eV of their bottom, the conduction bands have minima at the zone-boundary point k = (0, 1, 0) (one valley). Here k is in the reciprocal axes of the conventional cell. Valleys with a barrier of under 15 meV between them count as one. Where two bands cross, the interpolation can make the crossing look like a valley.", "The sums count the calculated bands' states within 1.2 eV of the band edges, with BoltzTraP2's limit on the Fermi function's argument (fd._FD_XMAX) set to 60. For the second set, our script finds the mean squared velocity at each energy in bins of 0.005 meV, on up to eight randomly shifted k-meshes.", "BoltzTraP2 interpolated the bands from 335 k-points that symmetry leaves distinct, and misses further points near the edges by about 1 meV. The crystal's lattice planes lie up to 10.7 Å apart, so each k-point near a band edge was put on a line of 12 across the zone, at right angles to those planes. As a check, the sums were repeated with lines of half as many, and with a Fourier series that is smoother from one line to the next, each time with other random shifts. That changes the given tables of Seebeck coefficients and conductivities by 5% or less, with a coefficient's size taken as at least 86 μV/K and at most 500.", "The undoped values hang on the gap, and the coefficient above all on the assumption that electrons and holes have the same relaxation time. At 600 K they hold only for a perfect crystal, since a real one's defects can outnumber so few carriers. At 300 K so few carriers cross the gap that they aren't given.", "A null Seebeck coefficient at one doping is where the Fermi level would lie over 0.5 eV beyond the gap, which wasn't calculated."]}, "run_times": {"this_property": ["r²SCAN single point, 2 runs (12 atoms): 12 s (48 k-points) and 23 s (144 k-points) on 4 vCPUs (AMD EPYC).", "r²SCAN single point with band energies (12 atoms, 80 k-points, bands at 99 k-points): 15 s on 16 vCPUs (AMD EPYC).", "r²SCAN single point with band energies (12 atoms, 80 k-points, bands at 8 k-points): 18 s on 4 vCPUs (AMD EPYC).", "r²SCAN+SOC single point with band energies, 3 runs (12 atoms, 81 k-points): from 31 s (bands at 34 k-points) to 63 s (bands at 73 k-points) on 16 vCPUs (Intel Xeon), summing to 2.5 min.", "r²SCAN+SOC single point with band energies (12 atoms, 81 k-points, bands at 187 k-points): 2.3 min on 16 vCPUs (Intel Xeon).", "BoltzTraP2, band interpolation and Boltzmann transport, 3 runs (12 atoms, 9 bands): from 9 s (228 irreducible k-points) to 14 s (335 irreducible k-points) on 4 vCPUs (AMD EPYC), summing to 36 s.", "BoltzTraP2, band interpolation and search for valleys (12 atoms, 9 bands, 154 irreducible k-points): 2 s on 4 vCPUs (Intel Xeon).", "Together these used 86 vCPU-minutes."]}}